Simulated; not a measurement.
{"formula": "Rb2Cu(H2P2O7)2·2H2O", "space_group": "P-1", "property": "pair of antisites", "of": {"defect": "Cu and Rb on each other's sites", "charge": 0}, "method": {"name": "r²SCAN supercell, relaxed in a fixed cell", "program": "dft", "known_error": "It wasn't checked against measurement; in our tests larger cells changed it by up to 0.52 eV, and may change it by more where the two atoms aren't neighbours or leave their sites."}, "notes": ["Only the neutral defect was calculated, though in a crystal with a gap a charged one may cost less.", "The remaining notes are on the crystal's structure and ground state.", "r²SCAN can choose the wrong magnetic order, or give one to a crystal that really has none."], "caution": "Some of these results are doubtful; see the notes after them.", "structure": {"cell": {"a": 6.887, "b": 7.458, "c": 7.827, "alpha": 83.72, "beta": 71.87, "gamma": 84.32}, "sites": [["Rb", "2i", 0.3906, 0.7738, 0.2205], ["Cu", "1a", 0, 0, 0], ["H", "2i", 0.1154, 0.3164, 0.7636], ["H", "2i", 0.132, 0.1864, 0.6157], ["H", "2i", 0.2477, 0.4557, 0.0287], ["H", "2i", 0.4457, 0.2298, 0.3952], ["P", "2i", 0.1734, 0.2302, 0.2334], ["P", "2i", 0.2472, 0.6885, 0.7577], ["O", "2i", 0.0552, 0.2133, 0.7385], ["O", "2i", 0.0659, 0.7284, 0.6657], ["O", "2i", 0.1969, 0.1136, 0.0815], ["O", "2i", 0.2312, 0.8286, 0.887], ["O", "2i", 0.2391, 0.4956, 0.8388], ["O", "2i", 0.2648, 0.4162, 0.1536], ["O", "2i", 0.264, 0.1497, 0.3781], ["O", "2i", 0.435, 0.7122, 0.5854]], "relaxed_in": "r²SCAN", "starting_structure": "a calculated one from the Materials Project"}, "values": {"energy_to_exchange_two_nearby_atoms_eV": null}, "ground_state": {"method": "r²SCAN", "program": "dft", "energy_above_hull_meV_per_atom": 5, "magnetic_order": "ferromagnetic", "kind_of_order_is_decided_in_this_method": false}, "notes_on_the_results": {"notes": ["Those differ slightly, which adds to the error of any difference between the runs, and can by itself fail a check.", "Its energy isn't settled. With both atoms back on their own sites, the supercell doesn't return to the crystal's state, but stays 4.98 eV above it. In a supercell of 93 atoms that repeats every 10.2 Å, the calculation gave 2.73 eV for the exchange of Cu–Rb (4.44 Å). That is after 0.10 eV was taken off, by an estimate, for electrons or holes that crowd the bands. Relaxed again without the swap, the supercell stays 4.98 eV above the undistorted crystal, so the swap is set against the undistorted one, with only 0.05 eV taken off for that. A lone swap's energy in this crystal may be very different, so nothing here counts as a value. A learned potential (PET-OMat) gave DFT its first guess. Cu–Rb (3.80 Å) doesn't count, since on relaxing one of the two atoms goes back to its own site. But the exchange of Cu–Rb (3.80 Å) then leaves another defect, with an atom of Rb 3.0 Å from the nearest Rb site. That takes only about 1.6 eV, on the relaxation's k-points and with no further check, so the crystal may disorder more easily than its swap suggests.", "The remaining notes are on the crystal's structure and ground state.", "The magnetic order is undecided, since the lowest states are too close to rank with confidence.", "Without a U, the gap in r²SCAN of a compound with moments on an open d shell can be several times too narrow."]}, "run_times": {"this_property": ["The learned potential PET-OMat, relaxations of a supercell with an antisite pair, 2 runs (93 atoms, 1 defect position): 3.0 to 5.3 min each on 16 vCPUs (AMD EPYC).", "r²SCAN relaxation in a fixed cell, 2 runs (93 atoms, 6 k-points, spin-polarised): 87 s (11 steps) and 3.8 min (34 steps) on 16 vCPUs (AMD EPYC).", "r²SCAN single point, 7 runs (spin-polarised): from 14 s (31 atoms, 18 k-points) to 76 s (93 atoms, 18 k-points) on 16 vCPUs (AMD EPYC), summing to 4.5 min.", "r²SCAN relaxation in a fixed cell (93 atoms, 6 k-points, spin-polarised, 33 steps): 33 min on 16 vCPUs (AMD EPYC).", "Together these used 14 vCPU-hours.", "Its runs, timed or not, include those on the perfect crystal."]}}